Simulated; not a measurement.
{"molecule": "W(CO)5(N2)", "what": "The cross section and rate for the ionisation of pentacarbonyl(dinitrogen)tungsten by electrons, with its polarisability, in the gas", "formula": "C5N2O5W", "ligands": {"CO": "carbonyl", "N2": "dinitrogen"}, "about": "Each species is calculated as one molecule in vacuum, in its lowest form found. Molecules are chosen to fill series, and some have never been made.", "series": ["The ions of M(CO)5(N2), in the gas", "The ions of W(CO)5L (L neutral), in the gas", "The ions of W(CO)ₙ(N2), in the gas"], "method": {"structure": "The lowest form found of the neutral, a singlet, from starts that the learned potential OrbMol-v2 proposed. It was relaxed in ωB97X-D3(BJ), in PySCF.", "cross_section": "The binary-encounter-Bethe (BEB) model of Kim and Rudd (Phys. Rev. A 50, 3954), a formula with no fitted constant, on the binding and kinetic energies of Hartree–Fock orbitals from PySCF 2.15.1. Those are in def2-TZVP. The level with the largest share (100%) of the orbital that ωB97X-D3(BJ)'s ion lacks is moved to ωB97M-V's vertical ionisation energy, as is any that lies above that, and the others keep Hartree–Fock's energies, which are often too deep. The rates depend strongly on those levels, so they're rougher than the peak. It's the total over all the ions that a collision gives, but leaves out excitation followed by autoionisation. Orbitals of like energies are listed together. Atoms beyond Ne have that basis uncontracted, and SBKJC core potentials, after Huo and Kim (Chem. Phys. Lett. 319, 576). Ionisation from those cores is left out.", "on_G₀W₀'s_levels": "The same sum, on ωB97X-D3(BJ)'s orbitals in that basis, with their binding energies from PySCF's G₀W₀ (density-fitted, by analytic continuation), and with no level moved. Each estimates a band of the photoelectron spectrum, without spin–orbit coupling, though beyond about 20 eV a real band often breaks up into satellites. Levels that DFT puts deeper than 40 eV only keep DFT's energies, and are marked so. A level's make-up is Löwdin's, in the free atoms' orbitals.", "dipole_and_polarisability": "ωB97M-V without its VV10 term, in PySCF, with all electrons in x2c-TZVPPall and diffuse functions. The polarisability is the electronic part alone, from the dipole in small static fields."}, "checks_against_measurements": ["On 1 measured peak cross section of a transition metal's compound, BEB on Hartree–Fock's levels is off by 0.30 Å² (2.0%), but that is too few to judge. BEB on G₀W₀'s levels is off by 9.7%.", "The rates, and the cross sections away from the peak, aren't checked.", "On 23 measured first photoelectron bands of transition metals' compounds (mostly closed shells), G₀W₀ is off by a mean of 0.25 eV (2.6%) and at most 0.7 eV, which passes the limit of 5% that was set beforehand. Their deeper levels aren't checked.", "On 16 measured polarisabilities (of hydrides, halides, three metallocenes and OsO4), ωB97M-V is off by a mean of 0.31 Å³ (3.6%), which passes the limit of 6% that was set beforehand, as do its trends. It had no case like this one, so this counts as unchecked."], "doubts": ["Some of these results are doubtful; see the notes after them."], "vertical_ionisation_energy_eV": {"ωB97M-V": 7.97, "PBE0-D3(BJ)": 8.36, "r²SCAN-D4": 8.49, "B2GP-PLYP-D3(BJ)": 8.37}, "Hartree–Fock_orbitals_[binding_eV,kinetic_eV,electrons]": [[8.5, 40.0, 4, "moved to the ionisation energy"], [8.6, 39.4, 2], [16.2, 52.2, 4], [16.9, 53.0, 6], [17.5, 53.2, 8], [17.9, 49.6, 10], [18.4, 43.8, 4], [18.9, 53.7, 2], [19.5, 54.4, 2], [21.5, 68.4, 2], [22.0, 69.7, 6], [22.6, 61.7, 2], [23.9, 55.1, 2], [41.0, 77.4, 10], [41.4, 69.6, 2], [52.9, 48.7, 6], [92.8, 36.3, 2], [309.8, 436.2, 10], [428.1, 602.0, 4], [562.1, 794.4, 10]], "BEB_cross_section_Å²": {"8 eV": 0.0111, "10 eV": 1.04, "12 eV": 2.12, "15 eV": 3.45, "20 eV": 6.09, "30 eV": 12.3, "50 eV": 18.2, "70 eV": 20.2, "100 eV": 20.5, "200 eV": 17.4, "500 eV": 10.8, "1000 eV": 6.69}, "its_peak": {"eV": 89, "Å²": 20.6}, "BEB_rate_coefficient_for_Maxwellian_electrons_m³_per_s": {"kT = 2 eV": {"value": 1.1e-15, "with_the_methods'_highest_and_lowest_ionisation_energies": [8.2e-16, 1.1e-15]}, "kT = 3 eV": {"value": 5.7e-15, "with_the_methods'_highest_and_lowest_ionisation_energies": [4.8e-15, 5.7e-15]}, "kT = 5 eV": {"value": 2.8e-14, "with_the_methods'_highest_and_lowest_ionisation_energies": [2.5e-14, 2.8e-14]}, "kT = 10 eV": {"value": 1.3e-13, "with_the_methods'_highest_and_lowest_ionisation_energies": [1.2e-13, 1.3e-13]}}, "on_G₀W₀'s_levels": {"G₀W₀_levels_[binding_eV,kinetic_eV,electrons,make-up]": [[8.0, 43.2, 4, "62% W 5d, 21% O 2p"], [8.2, 43.0, 2, "60% W 5d, 25% O 2p"], [14.0, 52.9, 4, "38% C 2s, 27% C 2p"], [14.5, 54.5, 2, "29% O 2p, 23% C 2s"], [15.2, 54.5, 4, "67% O 2p, 29% C 2p"], [15.6, 50.7, 2, "30% W 5d, 26% O 2p"], [15.8, 54.1, 10, "65% O 2p, 29% C 2p"], [16.0, 50.1, 6, "58% O 2p, 33% C 2p"], [16.2, 55.3, 2, "46% N 2p, 24% N 2s"], [16.7, 57.2, 2, "43% O 2p"], [17.0, 45.6, 4, "86% N 2p"], [18.4, 68.2, 2, "48% O 2p, 20% C 2s"], [18.8, 69.5, 6, "52% O 2p"], [19.2, 60.3, 2, "24% O 2p, 21% C 2s"], [20.3, 53.7, 2, "31% N 2p, 31% N 2s"], [34.6, 78.6, 10, "58% O 2s"], [35.1, 70.8, 2, "67% N 2s, 28% N 2p"], [47.9, 49.1, 6, "96% W 5p", "DFT's"], [83.4, 37.0, 2, "93% W 5s", "DFT's"], [283.2, 435.4, 10, "99% C 1s", "DFT's"], [396.0, 601.2, 4, "100% N 1s", "DFT's"], [525.4, 793.7, 10, "100% O 1s", "DFT's"]], "BEB_cross_section_Å²": {"10 eV": 1.04, "12 eV": 2.09, "15 eV": 3.48, "20 eV": 7.68, "30 eV": 15.0, "50 eV": 21.6, "70 eV": 23.7, "100 eV": 23.8, "200 eV": 20.0, "500 eV": 12.3, "1000 eV": 7.59}, "its_peak": {"eV": 86, "Å²": 24.0}, "BEB_rate_coefficient_for_Maxwellian_electrons_m³_per_s": {"kT = 2 eV": 1.1e-15, "kT = 3 eV": 6.2e-15, "kT = 5 eV": 3.2e-14, "kT = 10 eV": 1.6e-13}, "agreement": "Its first level, at 8.03 eV, is 1% below ωB97M-V's vertical ionisation energy without its spin–orbit shift. Its peak is 17% above that on Hartree–Fock's levels, and its rate at kT = 3 eV is 8% above theirs."}, "in_ωB97M-V": {"dipole_moment_D": 2.03, "mean_polarisability_Å³": 22.0}, "atoms_in_ωB97X-D3(BJ)_Å": "W 0.000 0.000 0.000; C 0.127 1.237 -1.576; O 0.197 1.944 -2.478; C -1.629 -0.912 -0.881; O -2.527 -1.396 -1.395; C -1.258 1.353 0.921; O -1.952 2.123 1.400; C 1.258 -1.317 -0.972; O 1.955 -2.021 -1.539; C 1.633 0.942 0.841; O 2.538 1.483 1.280; N -0.137 -1.333 1.701; N -0.206 -2.007 2.562", "notes_on_the_results": {"doubts": ["ωB97M-V lies 0.39 eV outside the other functionals' range for the vertical ionisation energy, so the main value is unsure. In smaller compounds of transition metals where it did so, CCSD(T) usually lay towards the others."]}, "run_times": ["ωB97X-D3(BJ) relaxations of a neutral species, with its vibrations, and its single points in four functionals and with spin–orbit coupling, and its ions at that structure, its Hartree–Fock orbitals and its dipole in small fields, in PySCF (13 atoms): 1,349 s on 16 vCPUs (AMD EPYC).", "ωB97X-D3(BJ) single points of a neutral and its cation, with the neutral's Hartree–Fock orbitals and G0W0 levels, in PySCF (13 atoms): 182 s on 16 vCPUs (Intel Xeon)."]}